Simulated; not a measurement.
{"formula": "Pd6Ag3Sb", "space_group": "P2_1/m", "property": "electric field gradients and quadrupole couplings", "method": {"name": "r²SCAN", "program": "our DFT code", "known_error": "In our tests on 74 crystals, 83 quadrupole couplings of various elements lay typically 10% from the measured ones, and within 25% four times in five, though small ones can be far off."}, "notes": ["The gradients are for atoms at rest. Vzz is the tensor's principal value of largest size. A coupling is the size of eQVzz/h, for the isotope's tabulated quadrupole moment Q (Stone, IAEA, INDC(NDS)-0833, 2021). A site's number counts its element's sites in the structure's order.", "Spin–orbit coupling is left out, which can move the gradients at and beside Sb. In our tests it moved some heavy elements' by next to nothing, and Bi's in Bi₂Se₃ by over half."], "caution": "Some of these results are doubtful; see the notes after them.", "values": {"sites": {"Pd1": {"Vzz_1e21_V_per_m2": 1.82, "asymmetry": 0.23, "isotope": "105Pd", "quadrupole_coupling_size_MHz": 29.0, "highest_NQR_line_MHz": 8.6}, "Pd2": {"Vzz_1e21_V_per_m2": -4.61, "asymmetry": 0.6, "isotope": "105Pd", "quadrupole_coupling_size_MHz": 73.5, "highest_NQR_line_MHz": 20.8}, "Pd3": {"Vzz_1e21_V_per_m2": -4.86, "asymmetry": 0.32, "isotope": "105Pd", "quadrupole_coupling_size_MHz": 77.5, "highest_NQR_line_MHz": 22.8}, "Pd4": {"Vzz_1e21_V_per_m2": 4.94, "asymmetry": 0.28, "isotope": "105Pd", "quadrupole_coupling_size_MHz": 78.8, "highest_NQR_line_MHz": 23.3}, "Pd5": {"Vzz_1e21_V_per_m2": -4.61, "asymmetry": 0.71, "isotope": "105Pd", "quadrupole_coupling_size_MHz": 73.6, "highest_NQR_line_MHz": 20.4}, "Pd6": {"Vzz_1e21_V_per_m2": 5.13, "asymmetry": 0.5, "isotope": "105Pd", "quadrupole_coupling_size_MHz": 81.9, "highest_NQR_line_MHz": 23.5}, "Ag1": {"Vzz_1e21_V_per_m2": -0.99, "asymmetry": 0.55}, "Ag2": {"Vzz_1e21_V_per_m2": 1.29, "asymmetry": 0.51}, "Ag3": {"Vzz_1e21_V_per_m2": -0.68, "asymmetry": 0.76}, "Sb": {"Vzz_1e21_V_per_m2": -8.68, "asymmetry": 0.61, "Vzz_axis": "at 24° to its shortest bond (to Pd)", "isotope": "121Sb", "quadrupole_coupling_size_MHz": 114, "highest_NQR_line_MHz": 32.2}}}, "structure": {"cell": {"a": 8.746, "b": 4.099, "c": 9.103, "beta": 94.63}, "sites": [["Pd", "2e", 0.0454, 0.25, 0.402], ["Pd", "2e", 0.2586, 0.25, 0.0044], ["Pd", "2e", 0.3368, 0.25, 0.3128], ["Pd", "2e", 0.4544, 0.25, 0.5973], ["Pd", "2e", 0.6252, 0.25, 0.177], ["Pd", "2e", 0.8634, 0.25, 0.7932], ["Ag", "2e", 0.1605, 0.25, 0.7026], ["Ag", "2e", 0.7506, 0.25, 0.4914], ["Ag", "2e", 0.945, 0.25, 0.0995], ["Sb", "2e", 0.5812, 0.25, 0.8649]], "relaxed_in": "r²SCAN", "starting_structure": "a calculated one from the Alexandria database"}, "ground_state": {"method": "r²SCAN", "program": "our DFT code", "energy_above_hull_meV_per_atom": 18, "magnetic_order": "none"}, "notes_on_the_results": {"notes": ["By Löwdin's projections, Sb's p orbital along the axis of Vzz holds 1.12 electrons, and the two across it 1.03 each on average. These counts move charge from anions to cations, so they compare only between sites with like neighbours, and to about 0.03 electron. In our tests an imbalance of under 0.2 electron followed the gradient poorly.", "The gradient at Pd1, Pd2, Pd3, Pd4, Pd5 and Pd6 is what is left of large parts that cancel. In our repeats of gradients over 0.3 × 10²¹ V/m² that passed our other checks, our DFT code's and VASP's sizes differed by over a quarter at 3 of 36 sites of Pd and 12 of 55 of Pt.", "At Pd1, Pd2, Pd3, Pd4, Pd5, Pd6, Ag1, Ag2 and Ag3, a coarser mesh of k-points may change the gradient by up to a quarter, or by 0.04 × 10²¹ V/m² where it is small."]}, "run_times": {"this_property": ["Our DFT code, r²SCAN single point with electric field gradients, 2 runs (20 atoms): 58 s (300 k-points) and 92 s (616 k-points) on 16 vCPUs (Intel Xeon).", "Our DFT code, r²SCAN single point (20 atoms, 300 k-points): 58 s on 16 vCPUs (Intel Xeon).", "Together these used 55 vCPU-minutes."]}}